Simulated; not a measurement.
{"formula": "CaSn3(P2O7)2", "space_group": "P2_1/c", "property": "effective masses", "method": {"name": "r²SCAN without spin–orbit coupling or phonons, as the bare bands' conductivity masses, averaged over each edge's carriers at 300 K", "program": "The DFT code and BoltzTraP2 26.3.1", "known_error": "In our tests against HSE06 with spin–orbit coupling, r²SCAN's mean masses were 8% off for the electrons of 12 semiconductors and 13% off for the holes of nine, which were mostly too light."}, "notes": ["A carrier's mass is the harmonic mean over directions.", "The distance to the next band is the least at one k-point, among the states within 0.1 eV of the edge.", "Spin–orbit coupling on its heavy atoms can change the masses markedly.", "Coordinates of k are in the reciprocal axes of the conventional cell.", "The remaining notes are on the crystal's structure and ground state.", "The gap in r²SCAN is typically 20 to 30% too narrow, by our tests."], "values": {"electron_mass_mₑ": 2.7, "electron_masses_by_direction_mₑ": {"at 5° from the normal to the bc plane": 1.5, "along b": 3.3, "at 5° from c": 6.0}, "electron_density_of_states_mass_mₑ": 4.5, "effective_density_of_conduction_states_at_300_K_per_cm3": 2.4e+20, "conduction_bottom_at": "zone-boundary point k = (0.5, 0, 0)", "distance_to_the_next_conduction_band_eV": 0.0, "hole_mass_mₑ": 2.2, "hole_masses_by_direction_mₑ": {"at 3° from a": 1.4, "along b": 1.7, "at 3° from the normal to the ab plane": 18}, "hole_density_of_states_mass_mₑ": 4.7, "effective_density_of_valence_states_at_300_K_per_cm3": 2.5e+20, "valence_top_at": "zone-boundary point k = (0.5, 0, 0)", "distance_to_the_next_valence_band_eV": 0.0}, "structure": {"cell": {"a": 8.81, "b": 7.165, "c": 10.234, "beta": 104.92}, "sites": [["Ca", "2a", 0, 0, 0], ["Sn", "2b", 0.5, 0, 0], ["Sn", "4e", 0.2909, 0.1288, 0.4654], ["P", "4e", 0.067, 0.0597, 0.6842], ["P", "4e", 0.3071, 0.7214, 0.1795], ["O", "4e", 0.1179, 0.0935, 0.8345], ["O", "4e", 0.1107, 0.5503, 0.8675], ["O", "4e", 0.1348, 0.2023, 0.6014], ["O", "4e", 0.1285, 0.6424, 0.156], ["O", "4e", 0.2782, 0.5914, 0.6072], ["O", "4e", 0.3878, 0.5806, 0.1062], ["O", "4e", 0.3869, 0.7273, 0.3281]], "relaxed_in": "r²SCAN", "starting_structure": "a calculated one from the Alexandria database"}, "ground_state": {"method": "r²SCAN", "program": "dft", "energy_above_hull_meV_per_atom": 67, "magnetic_order": "none"}, "run_times": {"this_property": ["r²SCAN single point with band energies, 7 runs (44 atoms, 18 k-points): from 21 s (bands at 1 k-point) to 4.9 min (bands at 263 k-points) on 16 vCPUs (Intel Xeon), summing to 12 min.", "BoltzTraP2, band interpolation and Boltzmann transport (44 atoms, 4 bands, 526 irreducible k-points): 12 s on 4 vCPUs (AMD EPYC).", "Together these used 3.3 vCPU-hours."]}}